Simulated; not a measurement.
{"series": "The ions of MoCl₄₋ₙBrₙ, in the gas", "what_changes": "the number of Cl ligands that Br replaces, n", "about": "These values are gathered from the members' own records, and the series may have further members that aren't given here. A pair of members is compared in the methods that have both. The methods disagree on it if two put it in opposite orders, each by more than any stated margin, and it's otherwise too close to tell if one is within that margin. Signs are counted likewise. A percentage is null where the mean size is within the margin. Agreement between methods doesn't show that they're right.", "quantities": [{"quantity": "the vertical ionisation energy, in eV", "methods_and_checks": ["Single points in PySCF, in a triple-zeta basis with diffuse functions (quadruple zeta for CCSD(T)), on ωB97X-D3(BJ) structures, with a shared spin–orbit shift and, unless the value is vertical, zero-point energy. A member may never have been made. The check that follows covers only the members that are marked as within it. On 24 measured vertical ionisation energies of transition metals' compounds (d⁰ and d¹⁰ halides and oxides, metallocenes and two carbonyls), ωB97M-V is off by a mean of 0.22 eV (2.3%), which passes the limit of 5% that was set beforehand, as do its trends."], "members": [{"member": "MoCl4", "ωB97M-V": 9.15, "PBE0-D3(BJ)": 8.98, "r²SCAN-D4": 8.7, "B2GP-PLYP-D3(BJ)": 8.69, "CCSD(T)": 8.89}, {"member": "MoCl3Br", "ωB97M-V": 9.02, "PBE0-D3(BJ)": 8.83, "r²SCAN-D4": 8.55, "B2GP-PLYP-D3(BJ)": 8.52, "CCSD(T)": 8.73}, {"member": "MoCl2Br2", "ωB97M-V": 8.92, "PBE0-D3(BJ)": 8.7, "r²SCAN-D4": 8.44, "B2GP-PLYP-D3(BJ)": 8.37, "CCSD(T)": 8.6}, {"member": "MoClBr3", "ωB97M-V": 8.83, "PBE0-D3(BJ)": 8.59, "r²SCAN-D4": 8.33, "B2GP-PLYP-D3(BJ)": 8.23, "CCSD(T)": 8.49}, {"member": "MoBr4", "note": "ωB97M-V is 0.37 eV from CCSD(T) for this value, so the main value is unsure.", "ωB97M-V": 8.76, "PBE0-D3(BJ)": 8.5, "r²SCAN-D4": 8.25, "B2GP-PLYP-D3(BJ)": 8.12, "CCSD(T)": 8.39}], "agreement": {"margin": 0.05, "all methods": {"on_each_member's_sign": {"agree": 5, "disagree": 0}, "on_each_pair's_order": {"agree": 10, "disagree": 0}}, "PBE0-D3(BJ) against ωB97M-V": {"on_each_member's_sign": {"agree": 5, "disagree": 0}, "on_each_pair's_order": {"agree": 10, "disagree": 0}, "mean_difference": -0.216, "mean_absolute_difference_as_percent_of_the_mean_size": 2.4, "mean_absolute_difference_in_changes_between_members_as_percent_of_their_mean_size": 23.7}, "r²SCAN-D4 against ωB97M-V": {"on_each_member's_sign": {"agree": 5, "disagree": 0}, "on_each_pair's_order": {"agree": 10, "disagree": 0}, "mean_difference": -0.482, "mean_absolute_difference_as_percent_of_the_mean_size": 5.4, "mean_absolute_difference_in_changes_between_members_as_percent_of_their_mean_size": 15.5}, "B2GP-PLYP-D3(BJ) against ωB97M-V": {"on_each_member's_sign": {"agree": 5, "disagree": 0}, "on_each_pair's_order": {"agree": 10, "disagree": 0}, "mean_difference": -0.55, "mean_absolute_difference_as_percent_of_the_mean_size": 6.2, "mean_absolute_difference_in_changes_between_members_as_percent_of_their_mean_size": 47.4}, "CCSD(T) against ωB97M-V": {"on_each_member's_sign": {"agree": 5, "disagree": 0}, "on_each_pair's_order": {"agree": 10, "disagree": 0}, "mean_difference": -0.316, "mean_absolute_difference_as_percent_of_the_mean_size": 3.5, "mean_absolute_difference_in_changes_between_members_as_percent_of_their_mean_size": 27.8}}}, {"quantity": "the adiabatic ionisation energy, in eV", "methods_and_checks": ["Single points in PySCF, in a triple-zeta basis with diffuse functions (quadruple zeta for CCSD(T)), on ωB97X-D3(BJ) structures, with a shared spin–orbit shift and, unless the value is vertical, zero-point energy. A member may never have been made. Each ion has the lowest form that any start reached. Other isomers weren't searched for, and may lie lower. The check that follows covers only the members that are marked as within it. On 23 measured adiabatic ionisation energies of transition metals' compounds (small oxides, carbonyls, Cp compounds and three monofluorides), ωB97M-V is off by a mean of 0.22 eV (2.9%), which passes the limit of 5% that was set beforehand, as do its trends."], "members": [{"member": "MoCl4", "ωB97M-V": 8.97, "PBE0-D3(BJ)": 8.8, "r²SCAN-D4": 8.61, "B2GP-PLYP-D3(BJ)": 8.61, "CCSD(T)": 8.79}, {"member": "MoCl3Br", "ωB97M-V": 8.87, "PBE0-D3(BJ)": 8.68, "r²SCAN-D4": 8.5, "B2GP-PLYP-D3(BJ)": 8.46, "CCSD(T)": 8.67}, {"member": "MoCl2Br2", "ωB97M-V": 8.78, "PBE0-D3(BJ)": 8.58, "r²SCAN-D4": 8.4, "B2GP-PLYP-D3(BJ)": 8.33, "CCSD(T)": 8.57}, {"member": "MoClBr3", "ωB97M-V": 8.7, "PBE0-D3(BJ)": 8.49, "r²SCAN-D4": 8.31, "B2GP-PLYP-D3(BJ)": 8.21, "CCSD(T)": 8.47}, {"member": "MoBr4", "ωB97M-V": 8.63, "PBE0-D3(BJ)": 8.41, "r²SCAN-D4": 8.23, "B2GP-PLYP-D3(BJ)": 8.1, "CCSD(T)": 8.39}], "agreement": {"margin": 0.05, "all methods": {"on_each_member's_sign": {"agree": 5, "disagree": 0}, "on_each_pair's_order": {"agree": 10, "disagree": 0}}, "PBE0-D3(BJ) against ωB97M-V": {"on_each_member's_sign": {"agree": 5, "disagree": 0}, "on_each_pair's_order": {"agree": 10, "disagree": 0}, "mean_difference": -0.198, "mean_absolute_difference_as_percent_of_the_mean_size": 2.3, "mean_absolute_difference_in_changes_between_members_as_percent_of_their_mean_size": 14.1}, "r²SCAN-D4 against ωB97M-V": {"on_each_member's_sign": {"agree": 5, "disagree": 0}, "on_each_pair's_order": {"agree": 10, "disagree": 0}, "mean_difference": -0.38, "mean_absolute_difference_as_percent_of_the_mean_size": 4.3, "mean_absolute_difference_in_changes_between_members_as_percent_of_their_mean_size": 11.8}, "B2GP-PLYP-D3(BJ) against ωB97M-V": {"on_each_member's_sign": {"agree": 5, "disagree": 0}, "on_each_pair's_order": {"agree": 10, "disagree": 0}, "mean_difference": -0.448, "mean_absolute_difference_as_percent_of_the_mean_size": 5.1, "mean_absolute_difference_in_changes_between_members_as_percent_of_their_mean_size": 49.4}, "CCSD(T) against ωB97M-V": {"on_each_member's_sign": {"agree": 5, "disagree": 0}, "on_each_pair's_order": {"agree": 10, "disagree": 0}, "mean_difference": -0.212, "mean_absolute_difference_as_percent_of_the_mean_size": 2.4, "mean_absolute_difference_in_changes_between_members_as_percent_of_their_mean_size": 17.6}}}, {"quantity": "the adiabatic electron affinity, in eV", "methods_and_checks": ["Single points in PySCF, in a triple-zeta basis with diffuse functions (quadruple zeta for CCSD(T)), on ωB97X-D3(BJ) structures, with a shared spin–orbit shift and, unless the value is vertical, zero-point energy. A member may never have been made. Each ion has the lowest form that any start reached. Other isomers weren't searched for, and may lie lower. The check that follows covers only the members that are marked as within it. On 36 measured adiabatic electron affinities of transition metals' compounds (mostly oxides and carbonyls, with only two halides), ωB97M-V is off by a mean of 0.20 eV (9.8%), which passes the limit of 12% that was set beforehand, as do its trends."], "members": [{"member": "MoCl4", "ωB97M-V": 2.92, "PBE0-D3(BJ)": 2.69, "r²SCAN-D4": 2.51, "B2GP-PLYP-D3(BJ)": 2.66, "CCSD(T)": 2.83}, {"member": "MoCl3Br", "ωB97M-V": 2.96, "PBE0-D3(BJ)": 2.72, "r²SCAN-D4": 2.55, "B2GP-PLYP-D3(BJ)": 2.65, "CCSD(T)": 2.84}, {"member": "MoCl2Br2", "ωB97M-V": 3.01, "PBE0-D3(BJ)": 2.77, "r²SCAN-D4": 2.59, "B2GP-PLYP-D3(BJ)": 2.68, "CCSD(T)": 2.89}, {"member": "MoClBr3", "ωB97M-V": 3.03, "PBE0-D3(BJ)": 2.78, "r²SCAN-D4": 2.61, "B2GP-PLYP-D3(BJ)": 2.67, "CCSD(T)": 2.9}, {"member": "MoBr4", "ωB97M-V": 3.06, "PBE0-D3(BJ)": 2.8, "r²SCAN-D4": 2.62, "B2GP-PLYP-D3(BJ)": 2.67, "CCSD(T)": 2.91}], "agreement": {"margin": 0.05, "all methods": {"on_each_member's_sign": {"agree": 5, "disagree": 0}, "on_each_pair's_order": {"agree": 0, "disagree": 0, "too_close_to_tell": 10}}, "PBE0-D3(BJ) against ωB97M-V": {"on_each_member's_sign": {"agree": 5, "disagree": 0}, "on_each_pair's_order": {"agree": 5, "disagree": 0, "too_close_to_tell": 5}, "mean_difference": -0.244, "mean_absolute_difference_as_percent_of_the_mean_size": 8.1, "mean_absolute_difference_in_changes_between_members_as_percent_of_their_mean_size": 20.0}, "r²SCAN-D4 against ωB97M-V": {"on_each_member's_sign": {"agree": 5, "disagree": 0}, "on_each_pair's_order": {"agree": 5, "disagree": 0, "too_close_to_tell": 5}, "mean_difference": -0.42, "mean_absolute_difference_as_percent_of_the_mean_size": 14.0, "mean_absolute_difference_in_changes_between_members_as_percent_of_their_mean_size": 20.0}, "B2GP-PLYP-D3(BJ) against ωB97M-V": {"on_each_member's_sign": {"agree": 5, "disagree": 0}, "on_each_pair's_order": {"agree": 0, "disagree": 0, "too_close_to_tell": 10}, "mean_difference": -0.33, "mean_absolute_difference_as_percent_of_the_mean_size": 11.0, "mean_absolute_difference_in_changes_between_members_as_percent_of_their_mean_size": 88.6}, "CCSD(T) against ωB97M-V": {"on_each_member's_sign": {"agree": 5, "disagree": 0}, "on_each_pair's_order": {"agree": 5, "disagree": 0, "too_close_to_tell": 5}, "mean_difference": -0.122, "mean_absolute_difference_as_percent_of_the_mean_size": 4.1, "mean_absolute_difference_in_changes_between_members_as_percent_of_their_mean_size": 37.1}}}, {"quantity": "the peak of the total cross section for ionisation by electrons, in Å²", "methods_and_checks": ["The binary-encounter-Bethe (BEB) model, on PySCF's Hartree–Fock orbitals with its threshold moved to DFT's ionisation energy, or on G₀W₀'s levels from ωB97X-D3(BJ). Both have core potentials beyond Ne. On 1 measured peak cross section of a transition metal's compound, BEB on Hartree–Fock's levels is off by 0.30 Å² (2.0%), but that is too few to judge."], "members": [{"member": "MoCl4", "BEB on Hartree–Fock's levels": 15.7, "BEB on G₀W₀'s levels": 18.2}, {"member": "MoCl3Br", "BEB on Hartree–Fock's levels": 16.5, "BEB on G₀W₀'s levels": 19.1}, {"member": "MoCl2Br2", "BEB on Hartree–Fock's levels": 17.4, "BEB on G₀W₀'s levels": 20.1}, {"member": "MoClBr3", "BEB on Hartree–Fock's levels": 18.2, "BEB on G₀W₀'s levels": 21.0}, {"member": "MoBr4", "BEB on Hartree–Fock's levels": 19.1, "BEB on G₀W₀'s levels": 22.0}], "agreement": {"BEB on G₀W₀'s levels against BEB on Hartree–Fock's levels": {"on_each_member's_sign": {"agree": 5, "disagree": 0}, "on_each_pair's_order": {"agree": 10, "disagree": 0}, "mean_difference": 2.7, "mean_absolute_difference_as_percent_of_the_mean_size": 15.5, "mean_absolute_difference_in_changes_between_members_as_percent_of_their_mean_size": 11.8}}}, {"quantity": "the mean static electronic polarisability, in Å³", "methods_and_checks": ["ωB97M-V without its VV10 term, in PySCF, with all electrons in x2c-TZVPPall and diffuse functions. The polarisability is the electronic part alone, from the dipole in small static fields. The check that follows covers only the members that are marked as within it. On 16 measured polarisabilities (of hydrides, halides, three metallocenes and OsO4), ωB97M-V is off by a mean of 0.31 Å³ (3.6%), which passes the limit of 6% that was set beforehand, as do its trends."], "members": [{"member": "MoCl4", "ωB97M-V": 15.2}, {"member": "MoCl3Br", "ωB97M-V": 16.5}, {"member": "MoCl2Br2", "ωB97M-V": 17.7}, {"member": "MoClBr3", "ωB97M-V": 19.0}, {"member": "MoBr4", "ωB97M-V": 20.2}]}]}